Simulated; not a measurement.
{"formula": "Th(AsO4)Cl", "space_group": "C2/m", "property": "spin–orbit splittings at the band edges", "method": {"name": "r²SCAN with spin–orbit coupling", "program": "dft", "known_error": "In our tests on 11 semiconductors with no atom heavier than tellurium, r²SCAN's split-off energies were typically 5% under the measured ones (in Carrier and Wei, arXiv:cond-mat/0403409), while its gaps are usually too narrow, and its spin splittings have had only one test against measurement (Sakano et al., arXiv:1205.3005)."}, "notes": ["The bands, and so the gap, were made self-consistent with spin–orbit coupling, with no atom moved.", "The crystal has an inversion, which with time reversal keeps every level twofold, so no band's spins are split.", "The remaining notes are on the crystal's structure and ground state.", "The gap in r²SCAN is typically 20 to 30% too narrow, by our tests."], "values": {"r²SCAN_gap_without_the_coupling_eV": 4.58, "r²SCAN_gap_with_the_coupling_eV": 4.6, "valence_top_at": "Γ", "conduction_bottom_at": "Γ", "valence_spin_splitting_meV": 0, "valence_spin_splitting_coefficient_α_eV_Å": 0, "conduction_spin_splitting_meV": 0, "conduction_spin_splitting_coefficient_α_eV_Å": 0}, "structure": {"cell": {"a": 10.189, "b": 7.197, "c": 6.812, "beta": 105.19}, "sites": [["Th", "4i", 0.236, 0, 0.1422], ["As", "4i", 0.3636, 0, 0.7325], ["O", "4i", 0.2829, 0, 0.4865], ["O", "4i", 0.4686, 0, 0.229], ["O", "8j", 0.1899, 0.3205, 0.1431], ["Cl", "4i", 0.0209, 0, 0.7674]], "relaxed_in": "r²SCAN", "starting_structure": "a calculated one from the Alexandria database"}, "ground_state": {"method": "r²SCAN", "program": "dft", "energy_above_hull_meV_per_atom": 0, "magnetic_order": "none"}, "notes_on_the_results": {"notes": ["Without the coupling, neither edge is a threefold level that lies clear of the other bands, so no split-off energy is given."]}, "run_times": {"this_property": ["r²SCAN+SOC single point with band energies (14 atoms, 48 k-points, with a search for the band edges over many further k-points): 12 s on 16 vCPUs (AMD EPYC)."]}}